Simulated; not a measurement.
{"material": "amorphous SiO₂/largely crystalline HfO₂ with an oxide layer of 75% La and 25% Tl", "family": "dipole layers between amorphous silica and largely crystalline hafnia", "design": {"dopant": "Tl", "codopant": "La", "share": 75}, "added_cations_1e14_per_cm2": {"La": 5.44, "Tl": 1.81}, "method": "Learned potentials made this structure. NEP89 quenched the two films, and PET-MAD relaxed them, and then, with every mass set to 25 u, melted the middle of the stack at 5000 K, held it at 3200 K for 4.5 ps, cooled it to 1400 K in 9 ps and then to 100 K, and relaxed it. r²SCAN at 500 eV (PAW, Γ point, dipole correction) then relaxed it for up to 12 steps, towards 0.12 eV/Å. Atoms tagged 0 stayed where the potentials put them, and those tagged 2 moved as one body. The undoped stacks' and crystalline oxides' values were calculated beforehand in the DFT code, with the same PAW files. A threshold shift is the vacuum step of a blank, which is the same stack with a layer of HfO₂, less this stack's.", "check_against_measurements": "This method missed its check: for six elements, differences between mean shifts were 0.32 V off, where 0.25 was allowed and predicting no change gives 0.44. That supports a large change's direction, and not its size. The other quantities are unchecked. No measured shift was compared for Tl.", "limits": "There is no silicon channel, gate metal or fixed charge, and the layer was put at the interface by hand. The potentials have no explicit long-range electrostatics. PET-MAD's energies favour large dipoles more than r²SCAN's do, so it probably exaggerates differences between layers. The slab's free faces can set its gap. The melt's height is fixed by an assumed volume for each oxide, which the added thickness mostly repeats.", "note": "This is one small glass. Its step scatters from glass to glass by 0.6 to 1.2 V, depending on the layer, so only the mean of many is a prediction. A state's shares are as the DFT code divides it among the atoms, and another division would give other shares.", "zero_of_the_shifts": "The blank only adds HfO₂ to HfO₂, which should shift nothing, yet its vacuum step lies 0.26 ± 0.05 V from that of the stack with no layer, for an unknown cause. So the zero of these shifts is unsure by about that much, and those from the blank were mostly more negative than the measured ones.", "threshold_shift_of_all_cells_V": {"mean": -0.825, "standard_error": 0.069, "cells": 127, "mean_from_the_stack_with_no_layer": -0.556}, "r2SCAN": {"vacuum_step_hafnia_less_silica_eV": -0.129, "slab_gap_eV": 3.942, "highest_filled_state_shares": {"O": 0.66, "Si": 0.01, "Hf": 0.03, "Tl": 0.28, "La": 0.02}, "lowest_empty_state_shares": {"O": 0.65, "Si": 0.29, "Hf": 0.01, "Tl": 0.03, "La": 0.03}, "threshold_shift_V": -0.645, "largest_force_left_eV_per_angstrom": 0.737, "dopants": {"La": {"effective_coordination_number": 5.16, "oxygen_bond_angstrom": 2.41, "share_of_its_oxygens_on_Si": 0.32, "share_of_its_oxygens_on_Hf": 0.64}, "Tl": {"effective_coordination_number": 6.0, "oxygen_bond_angstrom": 2.796, "share_of_its_oxygens_on_Si": 0.79, "share_of_its_oxygens_on_Hf": 0.21}}, "Si_O_Si_bridges": 44, "oxygens_on_one_Si": 8, "O_O_bonds": 0}, "structure_from_the_learned_potentials": {"cell_angstrom": [10.5, 10.5, 29.0], "elements": "O O O O O O Si O O O O Si O Si O O O O O O Si Si O O O Si O O Si Si O O Si O O O Si Si O O O Si O Si O Si O O O O O Si Si Si O O Si Si O Si O Si O Si O O O Si O O O Si O O O Hf O O O Hf Hf Hf O O O Hf Hf O O O O O O O O O O O Hf O O Hf O Hf O Hf O O Hf Hf O O Hf O O Hf Hf Hf O O O O O Hf Hf Hf O O O O O O Hf O O O Hf Hf O O Hf Hf O O Tl O O Tl O La La La O O O O La La O O La O", "tags": "100011010110110101000100011010111101001101001011100110001101101100100010121122221211212212122221111112212112212121122112222121111212211211122212111111111111111111", "positions_angstrom": [[0.207, 5.37, 12.905], [0.661, 9.747, 8.002], [6.392, 0.08, 5.738], [7.056, 6.276, 7.627], [9.05, 1.503, 11.696], [6.547, 4.366, 9.414], [3.548, 4.322, 8.249], [4.504, 1.191, 13.905], [1.014, 5.761, 5.38], [1.951, 9.252, 10.54], [7.216, 5.307, 11.787], [2.032, 4.522, 5.678], [6.854, 7.872, 10.737], [7.473, 8.941, 9.606], [0.21, 8.219, 5.884], [8.855, 2.181, 9.32], [8.786, 9.761, 6.727], [3.548, 5.538, 9.279], [6.623, 9.384, 8.152], [3.448, 2.837, 8.897], [7.683, 5.137, 8.558], [6.903, 6.918, 12.158], [4.848, 4.446, 7.28], [6.923, 8.059, 5.802], [3.56, 4.6, 5.027], [9.853, 6.811, 9.232], [4.783, 4.618, 11.366], [0.083, 6.417, 7.791], [1.545, 10.272, 9.317], [8.781, 2.547, 7.752], [9.007, 8.265, 9.282], [2.283, 4.952, 11.562], [5.199, 10.362, 13.219], [5.543, 6.884, 13.041], [0.452, 0.403, 5.624], [0.134, 3.555, 10.835], [10.4, 6.648, 6.181], [6.131, 1.59, 6.305], [0.43, 6.357, 10.39], [1.474, 4.324, 17.071], [1.228, 3.154, 5.23], [0.615, 5.055, 11.401], [7.602, 1.926, 6.864], [0.953, 1.858, 6.191], [3.553, 7.216, 11.256], [5.069, 4.354, 5.673], [8.699, 5.756, 9.609], [7.996, 7.386, 13.256], [6.668, 2.602, 11.304], [2.431, 1.623, 6.8], [10.278, 2.245, 7.245], [9.999, 2.079, 10.475], [7.449, 1.13, 11.423], [3.51, 1.493, 7.992], [5.62, 2.829, 5.353], [5.017, 1.381, 7.458], [3.724, 1.648, 15.359], [6.336, 4.187, 11.011], [8.871, 6.285, 5.694], [3.601, 5.641, 10.868], [0.686, 1.025, 10.018], [7.275, 6.494, 6.036], [2.163, 1.745, 14.885], [3.021, 8.731, 11.717], [2.263, 4.556, 7.29], [8.531, 4.134, 7.62], [7.508, 10.44, 10.291], [10.399, 9.663, 6.557], [6.222, 5.468, 5.281], [3.064, 0.186, 8.802], [4.233, 9.847, 11.939], [7.186, 9.444, 6.617], [5.672, 9.226, 18.302], [4.04, 10.258, 23.961], [0.567, 9.135, 19.968], [9.389, 7.973, 19.83], [9.277, 2.612, 21.96], [7.537, 7.818, 23.916], [7.542, 10.261, 23.964], [5.788, 3.859, 23.544], [5.912, 2.689, 19.683], [7.539, 1.201, 22.438], [4.403, 3.052, 15.798], [7.597, 1.576, 20.281], [4.038, 2.565, 23.911], [0.493, 0.147, 18.607], [4.043, 6.446, 22.438], [9.29, 0.082, 22.15], [7.003, 5.693, 15.582], [4.037, 5.009, 23.969], [8.823, 9.553, 18.678], [2.283, 2.605, 21.958], [0.543, 5.005, 23.973], [9.285, 7.859, 21.958], [5.792, 0.082, 22.146], [7.53, 4.128, 20.142], [0.394, 10.448, 16.571], [3.95, 9.179, 20.052], [2.34, 2.717, 19.891], [7.527, 6.984, 20.223], [0.701, 3.939, 19.838], [5.792, 9.11, 23.536], [5.786, 2.609, 21.955], [5.999, 7.388, 15.017], [7.538, 5.01, 23.973], [9.267, 2.789, 19.808], [6.302, 3.909, 17.946], [0.533, 2.563, 23.914], [9.287, 3.86, 23.548], [5.53, 7.816, 19.803], [5.791, 5.33, 22.154], [5.825, 1.254, 18.232], [7.54, 6.449, 22.443], [3.975, 6.659, 20.317], [2.342, 9.337, 18.126], [2.293, 9.107, 23.536], [0.544, 6.443, 22.441], [7.303, 10.109, 17.446], [2.174, 6.592, 18.28], [2.299, 7.854, 21.951], [7.532, 2.567, 23.916], [4.047, 7.816, 23.909], [9.291, 5.333, 22.161], [2.302, 7.953, 19.772], [4.039, 1.196, 22.436], [0.496, 5.398, 18.471], [0.499, 6.641, 20.29], [0.91, 7.113, 15.241], [0.485, 1.419, 20.359], [0.548, 7.814, 23.908], [5.82, 6.48, 18.32], [2.291, 5.327, 22.151], [9.29, 9.112, 23.541], [2.204, 1.408, 18.392], [9.318, 6.694, 18.251], [0.541, 10.254, 23.967], [7.56, 5.424, 18.638], [4.063, 0.131, 18.563], [4.1, 1.39, 20.273], [2.288, 0.079, 22.147], [0.539, 1.195, 22.441], [2.289, 3.859, 23.544], [3.862, 0.392, 16.401], [5.792, 7.858, 21.951], [8.86, 9.884, 14.454], [2.324, 8.503, 13.15], [7.741, 0.973, 16.065], [2.523, 1.962, 12.374], [7.339, 8.602, 16.125], [6.909, 3.102, 15.857], [2.449, 6.301, 13.987], [2.062, 9.228, 15.789], [9.213, 4.197, 18.153], [6.659, 0.417, 12.655], [4.142, 6.838, 15.594], [5.393, 9.257, 14.316], [3.999, 5.128, 17.482], [9.245, 5.982, 14.763], [9.108, 3.721, 15.161], [3.965, 3.769, 19.394], [0.209, 2.515, 16.238], [9.666, 1.649, 18.209]]}, "structure_after_r2SCAN": {"cell_angstrom": [10.5, 10.5, 29.0], "elements": "O O O O O O Si O O O O Si O Si O O O O O O Si Si O O O Si O O Si Si O O Si O O O Si Si O O O Si O Si O Si O O O O O Si Si Si O O Si Si O Si O Si O Si O O O Si O O O Si O O O Hf O O O Hf Hf Hf O O O Hf Hf O O O O O O O O O O O Hf O O Hf O Hf O Hf O O Hf Hf O O Hf O O Hf Hf Hf O O O O O Hf Hf Hf O O O O O O Hf O O O Hf Hf O O Hf Hf O O Tl O O Tl O La La La O O O O La La O O La O", "tags": "100011010110110101000100011010111101001101001011100110001101101100100010121122221211212212122221111112212112212121122112222121111212211211122212111111111111111111", "positions_angstrom": [[0.135, 5.144, 12.777], [0.661, 9.747, 8.002], [6.392, 0.08, 5.738], [7.056, 6.276, 7.627], [9.037, 1.517, 11.684], [6.553, 4.341, 9.396], [3.548, 4.322, 8.249], [4.497, 1.428, 13.614], [1.014, 5.761, 5.38], [1.955, 9.129, 10.422], [7.208, 5.326, 11.742], [2.032, 4.522, 5.678], [6.811, 7.861, 10.577], [7.499, 8.953, 9.564], [0.21, 8.219, 5.884], [8.848, 2.144, 9.301], [8.786, 9.761, 6.727], [3.571, 5.52, 9.278], [6.623, 9.384, 8.152], [3.448, 2.837, 8.897], [7.683, 5.137, 8.558], [7.12, 6.999, 12.005], [4.848, 4.446, 7.28], [6.923, 8.059, 5.802], [3.56, 4.6, 5.027], [9.858, 6.821, 9.23], [4.795, 4.599, 11.371], [0.083, 6.417, 7.791], [1.549, 10.227, 9.306], [8.781, 2.547, 7.752], [9.032, 8.277, 9.241], [2.3, 5.007, 11.524], [5.06, 10.434, 13.121], [5.966, 7.148, 13.129], [0.452, 0.403, 5.624], [0.206, 3.506, 10.676], [10.4, 6.648, 6.181], [6.131, 1.59, 6.305], [0.453, 6.33, 10.338], [0.705, 4.664, 15.818], [1.228, 3.154, 5.23], [0.638, 5.003, 11.296], [7.602, 1.926, 6.864], [0.953, 1.858, 6.191], [3.772, 7.238, 11.149], [5.069, 4.354, 5.673], [8.695, 5.77, 9.599], [8.55, 7.408, 12.622], [6.661, 2.593, 11.3], [2.431, 1.623, 6.8], [10.278, 2.245, 7.245], [10.0, 2.039, 10.448], [7.434, 1.112, 11.41], [3.51, 1.493, 7.992], [5.62, 2.829, 5.353], [5.017, 1.381, 7.458], [3.357, 1.876, 14.84], [6.347, 4.184, 11.0], [8.871, 6.285, 5.694], [3.65, 5.664, 10.87], [0.672, 0.957, 10.021], [7.275, 6.494, 6.036], [1.886, 1.774, 14.169], [3.025, 8.639, 11.614], [2.263, 4.556, 7.29], [8.531, 4.134, 7.62], [7.561, 10.441, 10.26], [10.399, 9.663, 6.557], [6.222, 5.468, 5.281], [3.064, 0.186, 8.802], [4.109, 9.883, 11.853], [7.186, 9.444, 6.617], [5.656, 9.545, 17.836], [3.839, 10.288, 23.228], [0.418, 9.147, 19.288], [9.214, 7.995, 19.13], [9.075, 2.642, 21.226], [7.335, 7.848, 23.182], [7.341, 10.291, 23.231], [5.586, 3.89, 22.81], [5.702, 2.828, 19.003], [7.338, 1.231, 21.705], [3.835, 3.371, 15.257], [7.377, 1.583, 19.521], [3.836, 2.596, 23.178], [0.288, 0.183, 17.944], [3.841, 6.476, 21.704], [9.088, 0.112, 21.417], [6.999, 5.915, 15.572], [3.835, 5.039, 23.236], [8.73, 9.655, 18.134], [2.081, 2.636, 21.225], [0.341, 5.035, 23.24], [9.083, 7.89, 21.225], [5.59, 0.113, 21.413], [7.322, 4.172, 19.349], [0.151, 10.528, 15.934], [3.736, 9.213, 19.36], [2.106, 2.742, 19.197], [7.33, 7.009, 19.463], [0.538, 3.955, 18.861], [5.59, 9.141, 22.803], [5.584, 2.639, 21.222], [5.792, 7.606, 15.101], [7.336, 5.04, 23.24], [9.01, 2.871, 19.07], [5.945, 4.101, 17.307], [0.331, 2.593, 23.181], [9.085, 3.89, 22.815], [5.372, 7.992, 19.124], [5.59, 5.36, 21.42], [5.643, 1.506, 17.45], [7.338, 6.479, 21.71], [3.844, 6.69, 19.508], [2.182, 9.379, 17.46], [2.092, 9.138, 22.803], [0.342, 6.473, 21.708], [7.28, 10.546, 17.011], [1.917, 6.57, 17.552], [2.097, 7.885, 21.218], [7.33, 2.597, 23.183], [3.845, 7.846, 23.176], [9.089, 5.363, 21.428], [2.104, 7.975, 19.036], [3.838, 1.227, 21.703], [0.204, 5.477, 17.595], [0.274, 6.645, 19.547], [0.576, 7.361, 14.923], [0.261, 1.492, 19.646], [0.346, 7.844, 23.175], [5.647, 6.876, 17.449], [2.09, 5.358, 21.418], [9.089, 9.142, 22.808], [1.975, 1.459, 17.727], [9.119, 6.796, 17.46], [0.339, 10.285, 23.234], [7.336, 5.572, 17.748], [3.878, 0.22, 17.899], [3.911, 1.414, 19.563], [2.086, 0.11, 21.414], [0.337, 1.225, 21.708], [2.087, 3.889, 22.81], [3.57, 0.646, 15.872], [5.591, 7.888, 21.218], [8.901, 9.663, 13.954], [2.236, 8.277, 12.936], [7.653, 1.237, 15.45], [2.807, 2.127, 11.741], [7.242, 8.949, 15.741], [6.451, 3.114, 15.191], [2.052, 5.965, 14.154], [1.925, 9.335, 15.104], [8.925, 4.253, 17.382], [6.574, 0.34, 12.561], [3.894, 6.93, 15.285], [4.97, 9.39, 14.304], [3.874, 5.321, 17.131], [9.089, 5.967, 14.454], [8.51, 3.701, 14.406], [3.761, 3.816, 18.874], [-0.41, 2.424, 15.384], [9.313, 1.632, 17.536]]}, "run_times": ["melt and quench of 2 cells with the learned potential PET-MAD, 64 runs (162 atoms): 4,202 to 8,250 s each on 4 vCPUs (AMD EPYC).", "r²SCAN relaxation, 127 runs (162 atoms): 141 to 1,299 s each on 16 vCPUs (AMD EPYC, Intel Xeon).", "HSE06 single point, 4 runs (162 atoms): 503 to 770 s each on 16 vCPUs (AMD EPYC, Intel Xeon)."]}